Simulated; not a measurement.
{"formula": "YCuW2O8", "space_group": "P2/c", "property": "spin–orbit splittings at the band edges", "method": {"name": "r²SCAN with spin–orbit coupling", "program": "dft", "known_error": "In our tests on 11 semiconductors with no atom heavier than tellurium, r²SCAN's split-off energies were typically 5% under the measured ones (in Carrier and Wei, arXiv:cond-mat/0403409), while its gaps are usually too narrow, and its spin splittings have had only one test against measurement (Sakano et al., arXiv:1205.3005)."}, "notes": ["The bands, and so the gap, were made self-consistent with spin–orbit coupling, with no atom moved.", "The crystal has an inversion, which with time reversal keeps every level twofold, so no band's spins are split.", "Coordinates of k are in the reciprocal axes of the conventional cell.", "The remaining notes are on the crystal's structure and ground state.", "r²SCAN binds monovalent Cu in oxides too weakly against divalent Cu and the metal, by about 0.1 eV for each Cu atom in our test against measurement. So it makes Cu₂O unstable against CuO and Cu, though the real one is stable.", "r²SCAN puts Cu's and Ag's filled d levels too high, so such a compound's gap is typically 0.8 to 1.5 eV too narrow, and can close."], "values": {"r²SCAN_gap_without_the_coupling_eV": 1.13, "r²SCAN_gap_with_the_coupling_eV": 1.11, "valence_top_at": "zone-boundary point k = (0.5, 0.5, 0)", "conduction_bottom_at": "near k = (0.12, 0.5, 0.13)", "valence_spin_splitting_meV": 0, "valence_spin_splitting_coefficient_α_eV_Å": 0, "conduction_spin_splitting_meV": 0, "conduction_spin_splitting_coefficient_α_eV_Å": 0}, "structure": {"cell": {"a": 4.982, "b": 5.895, "c": 10.889, "beta": 113.73}, "sites": [["Y", "2e", 0, 0.1869, 0.25], ["Cu", "2f", 0.5, 0.7762, 0.25], ["W", "4g", 0.235, 0.323, 0.9833], ["O", "4g", 0.1502, 0.4164, 0.6138], ["O", "4g", 0.2122, 0.1317, 0.1064], ["O", "4g", 0.2734, 0.1358, 0.8612], ["O", "4g", 0.3498, 0.3869, 0.4067]], "relaxed_in": "r²SCAN", "starting_structure": "a measured one from the Crystallography Open Database"}, "ground_state": {"method": "r²SCAN", "program": "dft", "energy_above_hull_meV_per_atom": 16, "magnetic_order": "none"}, "notes_on_the_results": {"notes": ["Without the coupling, neither edge is a threefold level that lies clear of the other bands, so no split-off energy is given."]}, "run_times": {"this_property": ["r²SCAN+SOC single point with band energies (24 atoms, 36 k-points, with a search for the band edges over many further k-points): 22 s on 16 vCPUs (AMD EPYC)."]}}